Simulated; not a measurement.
{"material": "amorphous Si₈₁N₁₉ at 2.513 g/cm³", "nominal_atomic_percent": {"N": 19.0, "Si": 81.0}, "how_its_cells_were_made": "Learned potentials (NEPs) cooled 6 melts of about 100 atoms (starting temperature 2600 to 3100 K) at 5.2 to 86 K/ps, at the stated density. Of several coolings of each, the amorphous one of lowest energy was annealed by the learned potential PET-MAD. The amorphous ones were 6 from NEP89. VASP, in r²SCAN+rVV10 without spin, then relaxed each glass's atoms at 0 K. Springs hindered gas molecules from forming while it was hot. The density is an input. So fast a quench leaves far more dangling bonds than a real film has, and the composition may really crystallise or unmix.", "cells": 6, "density": {"method": "It's an input.", "g_per_cm3": 2.51}, "pressure": {"method": "The static pressure at that density, in r²SCAN+rVV10 by our DFT code.", "known_error": "It was within 1.5 GPa of VASP's in 19 films. It depends on the quench, and isn't a prediction of a deposited film's stress.", "gpa": 0.7}, "thermal_conductivity": {"method": "Calculated by the harmonic theory of Allen and Feldman, in r²SCAN+rVV10 without spin, by our plane-wave PAW DFT code. That relaxed each cell's atoms again at its volume, to 0.003 eV/Å, and found its force constants by perturbation theory, at 500 eV and the k-point (¼, ¼, ¼). They were interpolated to 4×4×4 wavevectors, with the long-ranged forces of the Born charges. Those forces are left out in cells 1, 2, 3, 4 and 5, where the filled and empty levels at that k-point, which may be a defect's, lie within 0.5 eV, and the levels there are smeared by 0.05 eV. A mode's diffusivity sums its couplings to the others by the heat flux, and we gave that sum's delta function a Gaussian's standard deviation of 1.2 to 1.3 meV, which is four spacings of the lower half of the modes. The modes have Bose–Einstein statistics, and the structure is frozen at every temperature. Anharmonicity, the long free paths of sound waves, any electrons' heat and a film's interfaces are left out.", "known_error": "It failed its check, and can read far too low. For 17 films of silicon nitride, silicon and carbon at room temperature, it gave a median 0.7 of the measured value, and 0.4 to 1.0 for eight in ten. It told them apart no better than one constant does. Hydrogenated silicon came out at a third of the measured value, and a bulk diamond-like carbon at under a tenth. Three carbon films read 0.8 to 1.5 at room temperature, and 0.4 to 0.9 at 100 K.", "numerical_tests": "In tests on ten networks' cells, more k-points moved the value at 300 K by 1% or less, and the Born charges' forces by up to 3%. Twice the atoms raised silicon's by 11%. VASP's force constants, with our own sum, agreed within about 1% in one cell.", "cautions": ["Some of these results are doubtful; see the notes after them."], "at_300_k_w_per_m_k": 0.797, "its_standard_error_over_the_cells": 0.007, "by_cell_at_300_k_w_per_m_k": {"1": 0.784, "2": 0.823, "3": 0.804, "4": 0.777, "5": 0.803, "6": 0.791}, "thermal_diffusivity_at_300_k_mm2_per_s": 0.439, "by_temperature_w_per_m_k": {"100 K": 0.442, "150 K": 0.604, "200 K": 0.701, "250 K": 0.76, "300 K": 0.797, "400 K": 0.839, "500 K": 0.861, "600 K": 0.873}, "notes_on_the_results": {"cautions": ["In every cell, halving or doubling the Gaussian changes the value at 100 K by 12 to 17%."]}}, "minimum_thermal_conductivity": {"method": "Cahill and Pohl's formula, for comparison, with the speeds of sound from Voigt's averages of VASP's r²SCAN+rVV10 elastic constants. For those a learned potential proposed how the ions follow a strain.", "known_error": "For 17 films, the value at 300 K was a median 0.75 of the measured one, and 0.55 to 1.5 for eight in ten. It told them apart no better than one constant does.", "longitudinal_and_transverse_speeds_km_per_s": [8.13, 4.64], "at_300_k_w_per_m_k": 1.2, "at_high_temperature_w_per_m_k": 1.5}, "thermodynamics": {"method": "Our harmonic sums over the same r²SCAN+rVV10 modes of our DFT code, at constant volume.", "known_error": "They weren't checked against measurements. They leave out anharmonicity, expansion, the glass transition and the configurational entropy.", "heat_capacity_j_per_g_k": {"100 K": 0.264, "150 K": 0.429, "200 K": 0.558, "250 K": 0.653, "300 K": 0.722, "400 K": 0.811, "500 K": 0.863, "600 K": 0.895}, "vibrational_entropy_at_300_k_j_per_k_and_mole_of_atoms": 17.4, "zero_point_energy_mev_per_atom": 73.4}, "vibrations": {"method": "Our sums over the same harmonic r²SCAN+rVV10 modes and Allen–Feldman diffusivities of our DFT code, with the cells pooled. A participation ratio is 1 where all atoms share a mode's energy equally.", "known_error": "They weren't checked against measurements. In four cells of various glasses, VASP's wavenumbers agreed within about 5 cm⁻¹ (root mean square). So small a cell describes the lowest band poorly, and overstates a localised mode's participation ratio.", "columns": ["per cent of the modes", "their mean diffusivity in mm²/s", "per cent of the conductivity at 300 K", "their mean participation ratio at Γ", "per cent of the infrared intensity at Γ, by the Born charges of cell 6"], "by_wavenumber_per_cm": {"0 to 50": [0.2, 5.03, 3.9, null, 0.0], "50 to 100": [3.1, 1.324, 12.4, 0.34, 0.2], "100 to 150": [9.6, 0.65, 18.8, 0.48, 0.7], "150 to 200": [10.8, 0.556, 17.5, 0.5, 0.9], "200 to 250": [7.2, 0.604, 12.1, 0.52, 0.7], "250 to 300": [7.3, 0.561, 10.9, 0.49, 1.2], "300 to 350": [8.0, 0.428, 8.7, 0.47, 2.3], "350 to 400": [9.0, 0.317, 6.8, 0.45, 2.3], "400 to 450": [9.8, 0.211, 4.6, 0.41, 4.5], "450 to 500": [10.3, 0.125, 2.6, 0.31, 3.7], "500 to 550": [7.1, 0.075, 1.0, 0.2, 2.6], "550 to 600": [3.3, 0.047, 0.3, 0.14, 0.8], "600 to 650": [1.8, 0.026, 0.1, 0.12, 1.2], "650 to 700": [0.3, 0.008, 0.0, 0.04, 2.9], "700 to 750": [1.0, 0.012, 0.0, 0.03, 6.5], "750 to 800": [2.1, 0.018, 0.0, 0.05, 8.0], "800 to 850": [2.6, 0.023, 0.1, 0.06, 25.4], "850 to 900": [2.9, 0.032, 0.1, 0.07, 16.1], "900 to 950": [1.9, 0.023, 0.0, 0.06, 9.8], "950 to 1000": [1.4, 0.018, 0.0, 0.05, 8.5], "1000 to 1050": [0.4, 0.009, 0.0, 0.03, 1.7]}}, "run_times": ["r²SCAN+rVV10 relaxation, perturbation theory and Allen–Feldman sums in our DFT code, 5 runs (97 to 104 atoms): 652 to 790 s each on 16 vCPUs (AMD EPYC).", "r²SCAN+rVV10 relaxation, perturbation theory with a field and Allen–Feldman sums in our DFT code (97 atoms): 699 s on 16 vCPUs (AMD EPYC)."]}